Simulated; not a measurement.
{"formula": "RbSr(CO3)F", "space_group": "P-6m2", "property": "Pockels effect", "method": {"name": "r²SCAN perturbation theory for χ⁽²⁾, the Raman tensors, the Born charges and the vibrations at Γ, in a clamped cell at 0 K and at low optical frequency", "program": "The DFT code, with our own scripts for combining those by Veithen, Gonze and Ghosez's formula", "known_error": "In our tests on ten bulk crystals with gaps over 1.5 eV in r²SCAN, a main entry was typically 16% from the measured one and 0.6 to 1.3 times it, but three or four times off against films of AlN and GaN, and other entries were rougher."}, "notes": ["r is in Voigt's notation, with x along a and z along c. Symmetry gives the entries that aren't listed, and all change sign in the inverted crystal.", "Each largest value is over all polarisations of the light and directions of the field. The field's sense, which isn't given, is the one that makes r positive, and its parts' signs follow that.", "A field E changes the refractive index n by −n³rE/2.", "The remaining notes are on the crystal's structure and ground state.", "The gap in r²SCAN is typically 20 to 30% too narrow, by our tests."], "structure": {"cell": {"a": 5.291, "c": 4.794}, "sites": [["Rb", "1a", 0, 0, 0], ["Sr", "1d", "1/3", "2/3", 0.5], ["C", "1f", "2/3", "1/3", 0.5], ["O", "3k", 0.8073, 0.1927, 0.5], ["F", "1c", "1/3", "2/3", 0]], "relaxed_in": "r²SCAN", "starting_structure": "a measured one from the Crystallography Open Database"}, "values": {"largest_r_pm_per_V": 3.26, "largest_n3r_pm_per_V": 12.2, "largest_n3r_over_the_permittivity_along_the_field_pm_per_V": 1.6, "of_the_largest_r": {"light_polarised": "along a", "field": "at θ = 90° from z and φ = 90° from x", "electrons_part_pm_per_V": 1.37, "ions_part_pm_per_V": 1.89, "clamped_permittivity_along_the_field": 7.65, "vibrations_that_give_most": [{"frequency_cm-1": 191, "part_pm_per_V": 1.06, "kinetic_energy": "50% on O, 38% on Sr and 12% on C"}, {"frequency_cm-1": 118, "part_pm_per_V": 0.6, "kinetic_energy": "81% on F and 11% on Sr"}]}, "r_pm_per_V": {"r22": -3.26}, "electrons_parts_pm_per_V": {"r22": -1.37}, "ions_parts_pm_per_V": {"r22": -1.89}, "refractive_indices_for_light_polarised": {"across c": 1.554, "along c": 1.45}}, "ground_state": {"method": "r²SCAN", "program": "dft", "energy_above_hull_meV_per_atom": 0, "magnetic_order": "none"}, "notes_on_the_results": {"notes": ["The electrons' response keeps r²SCAN's own gap, which is about 4.8 eV on its k-mesh, though a mesh can miss the band edges. The cell is clamped, as above its acoustic resonances, so the part that a piezoelectric strain adds is left out.", "The product n³r is largest for about the same light and field as r.", "The ratio of n³r to the clamped permittivity along the field is largest for about the same light and field as r."]}, "run_times": {"this_property": ["r²SCAN DFPT Raman tensors and χ⁽²⁾ with their ground state (7 atoms, 36 k-points, 5×5×5 k-mesh for the density and further k-points of its own for the field's response): 18 s on 16 vCPUs (Intel Xeon).", "r²SCAN DFPT Γ-point phonons, permittivity and Born charges with their ground state (7 atoms, 5×5×5 k-mesh, further k-points of its own for the field's response): 26 s on 4 vCPUs (AMD EPYC).", "Together these used 6.5 vCPU-minutes."]}}